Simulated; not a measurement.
{"formula": "Sr2Ga3Ge4", "space_group": "Cmce", "property": "orbital make-up of the electronic states", "method": {"name": "r²SCAN, with Löwdin's projections of the states", "program": "our DFT code", "known_error": "In our tests on 61 crystals, our DFT code and VASP agreed within 0.05 eV on a centre and 1 point on a share nine times in ten, but another choice of orbitals often changes a share by 10 to 60% of itself, and typically moves a centre by 0.1 eV, or by 0.3 for an early metal's d and 0.7 for a metal's p."}, "notes": ["Our DFT code projects the states on free atoms' orbitals, made orthogonal by Löwdin's method, and our own script averages over energy, so counts and shares are approximate.", "A shell's centre is the mean energy of the middle 80% of its filled states, over all its element's atoms, and its marks are the means around their 10% and 90% points. Its count includes its share of the bonds, so a formally empty shell has one too.", "Energies are from the Fermi level, and states are counted down to −17 eV. A shell may have gaps between its marks, so its centre is a mean and needn't be a level. Weight in a distant band can pull a mark far out, and the centre too.", "Densities of states are of both spins, and are converged to about 5%, except beside narrow peaks and in dips. Those at the Fermi level are averaged over about 0.1 eV, so beside a steep edge they take in its tail.", "The rest of the states lies in shells that aren't named, such as most elements' outer s, or in no orbital, as between the atoms. Most metals' empty p shells aren't projected on, so their neighbours' counts and shares take in part of that weight.", "The empty d shell of Sr is projected on for the shares, and not for the counts.", "The d shell of Sr is wide enough to take in part of the neighbours' states, so its weight at the Fermi level can be too high."], "values": {"filled_shells": {"Ga 4s": {"electrons_per_atom": 1.2, "centre_eV": -6.42, "lower_mark_eV": -10.4, "upper_mark_eV": -2.4}, "Ga 4p": {"electrons_per_atom": 2.1, "centre_eV": -4.09, "lower_mark_eV": -9.5, "upper_mark_eV": -1.0}, "Ge 4s": {"electrons_per_atom": 1.5, "centre_eV": -7.97, "lower_mark_eV": -10.6, "upper_mark_eV": -2.7}, "Ge 4p": {"electrons_per_atom": 2.9, "centre_eV": -2.62, "lower_mark_eV": -6.9, "upper_mark_eV": -0.5}}, "states_at_the_fermi_level_per_eV_per_atom": 0.32, "mean_states_per_eV_per_atom_in_ranges_from_the_fermi_level": {"−1.5 to 0 eV": 0.43, "−0.3 to 0 eV": 0.36, "0 to 0.3 eV": 0.35, "0 to 1.5 eV": 0.3}, "shares_at_the_fermi_level_percent": {"Ge 4p": 60, "Sr 4d": 14, "Ga 4p": 11, "Ge 4s": 6, "Ga 4s": 5, "the rest": 3}, "states_at_the_fermi_level_per_eV_per_atom_of_its_element": {"Sr 4d": 0.2, "Ga 4s": 0.052, "Ga 4p": 0.11, "Ge 4s": 0.044, "Ge 4p": 0.44}}, "structure": {"cell": {"a": 6.162, "b": 15.57, "c": 8.086}, "sites": [["Sr", "8f", 0, 0.1128, 0.415], ["Ga", "4a", 0, 0, 0], ["Ga", "8e", 0.25, 0.282, 0.25], ["Ge", "8e", 0.25, 0.4449, 0.25], ["Ge", "8f", 0, 0.189, 0.0483]], "relaxed_in": "r²SCAN", "starting_structure": "a calculated one from the Alexandria database"}, "ground_state": {"method": "r²SCAN", "program": "our DFT code", "energy_above_hull_meV_per_atom": 136, "magnetic_order": "none"}, "notes_on_the_results": {"notes": ["Within 1.5 eV of the Fermi level the density of states, per eV and atom and averaged over about 0.1 eV, is highest (0.53) at −1.35 eV. Within 1.5 eV of the Fermi level it is lowest (0.23) at +0.80 eV."]}, "run_times": {"this_property": ["Our DFT code, r²SCAN single point with density of states, 2 runs (18 atoms, 180 k-points, 1,152-point k-mesh for the density of states): 2.2 to 2.5 min each on 16 vCPUs (Intel Xeon).", "Of these, the runs added for the analysis of the shells (methods run: r²SCAN) used 35 vCPU-minutes.", "Of these, the runs added for the analysis of the Fermi level (methods run: r²SCAN) used 39 vCPU-minutes.", "A calculation may also rest on runs that weren't added for it."]}}